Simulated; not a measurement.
{"formula": "CrMnPd6", "space_group": "P4/mmm", "property": "altermagnetism and spin splitting", "method": {"name": "r²SCAN", "program": "dft", "known_error": "Its classing of a given order agreed with a second analysis for all 137 antiferromagnets in our tests, so it is as sure as the calculated order and structure."}, "notes": ["In the calculated order, spins are opposed in all of the Cr–Cr pairs at 3.89 Å and in none of the Mn–Mn pairs at 3.89 Å. The real crystal's pattern can be another.", "The remaining notes are on the crystal's structure and ground state.", "r²SCAN puts the magnetic metals Cr, Fe and Co too low in energy beside many of their compounds, so one that has been made can seem unstable, most of all where that element is among its competing phases.", "r²SCAN can give a metal moments that are too large, or that the real one lacks, and can choose the wrong order."], "structure": {"cell": {"a": 3.895, "c": 7.81}, "sites": [["Cr", "1a", 0, 0, 0], ["Mn", "1b", 0, 0, 0.5], ["Pd", "1c", 0.5, 0.5, 0], ["Pd", "1d", 0.5, 0.5, 0.5], ["Pd", "4i", 0, 0.5, 0.2489]], "relaxed_in": "r²SCAN", "starting_structure": "a calculated one from the Alexandria database"}, "values": {"is_altermagnet": false, "largest_spin_moment_within_a_sphere_μB": 4.21}, "ground_state": {"method": "r²SCAN", "program": "dft", "energy_above_hull_meV_per_atom": 5, "magnetic_order": "antiferromagnetic"}, "notes_on_the_results": {"notes": ["It isn't an altermagnet, since a translation takes one spin's atoms to the other's, which makes the two spins' bands the same at every k-point. None of the orders that were searched is one."]}}